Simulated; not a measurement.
{"formula": "LaUZn2Sb2O2", "space_group": "P4mm", "property": "effective masses", "method": {"name": "r²SCAN without spin–orbit coupling or phonons, as the bare bands' conductivity masses, averaged over each edge's carriers at 300 K", "program": "The DFT code and BoltzTraP2 26.3.1", "known_error": "Our tests don't cover masses that fail their checks, or that are from a gap under 0.1 eV."}, "notes": ["Values are capped at 50 mₑ. A heavier mass is only rough, and the interpolation's noise can make it far too light.", "The magnetic cell is 4 times as large as the crystal's primitive cell. That folds the bands, so the next band can be the same one, brought from another wavevector.", "In reality an actinide's 5f bands are much changed by spin–orbit coupling and by correlation, which are left out, so the figures for any edge that is made of them are only a rough guide.", "The remaining notes are on the crystal's structure and ground state.", "A partly filled 5f shell has several states in r²SCAN, and a calculation can end in one that is up to 0.1 eV per atom above the lowest, with another gap and another ranking of the magnetic orders. In our tests, r²SCAN's volumes for metals with moments on uranium ran from 4% too small to 7% too large.", "r²SCAN puts the filled 5f levels of uranium too high and the empty ones too low, so the real gap may be much wider than r²SCAN's.", "r²SCAN can choose the wrong magnetic order, or give one to a crystal that really has none."], "caution": "Some of these results are doubtful; see the notes after them.", "structure": {"cell": {"a": 4.169, "c": 9.593}, "sites": [["La", "1a", 0, 0, 0], ["U", "1b", 0.5, 0.5, 0.2469], ["Zn", "2c", 0.5, 0, 0.6217], ["Sb", "1a", 0, 0, 0.4419], ["Sb", "1b", 0.5, 0.5, 0.8041], ["O", "2c", 0.5, 0, 0.1292]], "relaxed_in": "r²SCAN", "starting_structure": "a calculated one from the Open Quantum Materials Database"}, "values": {"electron_mass_mₑ": null, "hole_mass_mₑ": null}, "ground_state": {"method": "r²SCAN", "program": "dft", "energy_above_hull_meV_per_atom": 56, "magnetic_order": "antiferromagnetic", "kind_of_order_is_decided_in_this_method": false}, "notes_on_the_results": {"notes": ["Carrier masses, by BoltzTraP2 on the DFT code's bands in r²SCAN without spin–orbit coupling, whose gap is 0.09 eV. They are averaged over the carriers in all of a band edge's valleys at 300 K, with one relaxation time, and over magnetic domains. The figures in these notes are only a guide, and aren't given as values.", "Electrons: 0.20 mₑ in the ab plane and 260 along c, with a harmonic mean of 0.30. Their density-of-states mass, with all bands and valleys, is 0.81 mₑ. At the edge's own wavevector, the next band of its spin lies 0.68 eV higher. Among the states within 0.1 eV of the edge, that vertical distance falls to about 0.54 eV.", "Holes: 11.5 mₑ in the ab plane and 20.9 along c, with a harmonic mean of 13.5. Their density-of-states mass, with all bands and valleys, is 9.87 mₑ. At the edge's own wavevector, the next band of its spin lies 0.12 eV lower. Among the states within 0.1 eV of the edge, that vertical distance falls to zero.", "With a gap under 0.1 eV the masses are unsure, since a slight error in the levels could close it, or change a light mass greatly.", "The remaining notes are on the crystal's structure and ground state.", "The ground state's moments on uranium are the spins alone, without the orbital moments that spin–orbit coupling brings. The real moments on uranium, and their order, may be quite different, and in many such metals they vanish.", "The magnetic order is undecided, since the lowest states are too close to rank with confidence.", "In its magnetic order, a distortion shifts atoms by up to 0.03 Å, which is averaged out in the structure that is given."]}, "run_times": {"this_property": ["r²SCAN single point with band energies, 7 runs (32 atoms, 160 k-points, spin-polarised): from 6.9 min (bands at 2 k-points) to 40 min (bands at 320 k-points) on 16 vCPUs (Intel Xeon), summing to 2.6 h.", "BoltzTraP2, band interpolation and Boltzmann transport (32 atoms, 16 bands, 458 irreducible k-points): 13 s on 4 vCPUs (Intel Xeon).", "Together these used 42 vCPU-hours."]}}